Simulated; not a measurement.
{"material": "amorphous B₀.₇Ca₀.₃O₁.₃₅ on 4H-SiC", "family": "amorphous insulators on GaN and silicon carbide", "design": {"channel": "4H-SiC", "host": "B", "guest": "Ca", "share": 0.3, "nitrogen": 0}, "what": "one cell of amorphous B₀.₇Ca₀.₃O₁.₃₅", "formula": "Ca16B38O73", "method": "Quenched from the melt with the learned potential PET-MAD, which also gave the vibrations, and relaxed with its cell in r²SCAN (our DFT code). The gap with vibrations is from one snapshot, so its difference from the gap at rest is noisy. A gap is at Γ. It passes over one filled level for every 20 anions, and up to as many empty ones that are spread over fewer than ten atoms. The optical permittivity is from r²SCAN in VASP.", "check_against_measurements": {"summary": "Barriers for holes were compared with 18 photoemission values from three groups, mostly of simple oxides on GaN. A change of insulator within one group's values was 0.63 eV off, against 1.03 eV for predicting no change, but among the metal oxides alone it was hardly better than predicting no change. Barriers for electrons failed the same check (1.6 eV off, no better than no change), and oxynitrides, the interface's own dipole and the other properties are unchecked.", "properties": {"barrier for holes": {"bar": "missed, with an error in a change of 0.63 eV, where 0.5 was allowed and predicting no change gives 1.03", "least_change_taken_as_resolved": "0.65 eV"}}, "failed": {"barrier for electrons": "an error in a change of 1.63 eV, against a bar of 0.50 and 1.60 for predicting no change"}}, "known_limit": "Against 12 measured cases on GaN and SiC, ten of this method's conduction edges were within about 0.8 eV, as often high as low. MgO's was about 3 eV too low, and that of an oxide of Al and Ti 1.5 eV too high. So a change in the barrier for electrons between insulators was no better than predicting none.", "caveats": ["By our own rule, a cell is partly crystallised if its cations' strongest Bragg peak is over half a perfect crystal's. Glassy ones have 0.15 to 0.4 of it, and some lie between.", "The hybrid's gaps of these glasses can miss those of real films by about 2 eV either way. Silica's is 9.9 eV against a measured 8.9 (Afanas'ev and Stesmans, 2000), and MgO's barriers on GaN are 2.3 eV for holes and 0.1 for electrons, against a measured 1.2 and 2.8 (Supardan and colleagues, 2019)."], "quench_ps": 14.4, "partly_crystallised": false, "density_g_cm3": 2.008, "optical_permittivity_zz": 2.215, "gap_ev": {"r2scan": 4.697, "hse06": 5.773, "dielectric_dependent_pbe0": 8.449, "dielectric_dependent_pbe0_with_vibrations": 8.35}, "cations": {"B": {"anions_around": 2.947, "median_bond_angstrom": 1.373}, "Ca": {"anions_around": 5.812, "median_bond_angstrom": 2.357}}, "largest_force_left_ev_angstrom": 0.049, "structure_from_learned_potential": {"lattice_angstrom": [[12.299, 0.0, 0.0], [0.0, 12.299, 0.0], [0.0, 0.0, 12.299]], "sites_fractional": [["Ca", 0.2004, 0.8044, 0.4605], ["O", 0.3086, 0.498, 0.3043], ["Ca", 0.6366, 0.6068, 0.6844], ["O", 0.7026, 0.2656, 0.8824], ["B", 0.3114, 0.8294, 0.6622], ["Ca", 0.1142, 0.4935, 0.5615], ["Ca", 0.6236, 0.5843, 0.3311], ["B", 0.5765, 0.6309, 0.9605], ["B", 0.3548, 0.0292, 0.391], ["O", 0.2607, 0.7412, 0.0129], ["O", 0.7647, 0.711, 0.5047], ["O", 0.5455, 0.536, 0.0111], ["B", 0.6143, 0.3813, 0.6389], ["B", 0.2229, 0.1772, 0.374], ["O", 0.0941, 0.6953, 0.0972], ["B", 0.1036, 0.2315, 0.6308], ["O", 0.5198, 0.9883, 0.0115], ["Ca", 0.2197, 0.5613, 0.0717], ["O", 0.2487, 0.8427, 0.7414], ["B", 0.5401, 0.8383, 0.7305], ["O", 0.8038, 0.6842, 0.693], ["O", 0.6262, 0.8094, 0.1674], ["O", 0.8408, 0.0597, 0.3588], ["B", 0.2037, 0.5214, 0.8041], ["O", 0.0919, 0.1188, 0.629], ["O", 0.6021, 0.0969, 0.6718], ["B", 0.8893, 0.1543, 0.383], ["O", 0.1501, 0.1337, 0.4481], ["O", 0.13, 0.8512, 0.2996], ["O", 0.2867, 0.9446, 0.3532], ["O", 0.2336, 0.3889, 0.1674], ["B", 0.2688, 0.2385, 0.7541], ["B", 0.5662, 0.7266, 0.1224], ["O", 0.0619, 0.3046, 0.1872], ["O", 0.8058, 0.8735, 0.1904], ["O", 0.7847, 0.4835, 0.0788], ["B", 0.5021, 0.0849, 0.9672], ["B", 0.4811, 0.6011, 0.4995], ["O", 0.0959, 0.8367, 0.9632], ["O", 0.9164, 0.7175, 0.3801], ["O", 0.9878, 0.9908, 0.9331], ["O", 0.158, 0.035, 0.2375], ["B", 0.9244, 0.5102, 0.7721], ["O", 0.9602, 0.9044, 0.7647], ["Ca", 0.1322, 0.9724, 0.7972], ["Ca", 0.8179, 0.7124, 0.872], ["O", 0.0443, 0.9425, 0.1139], ["O", 0.5951, 0.426, 0.7399], ["B", 0.189, 0.9411, 0.2927], ["O", 0.0037, 0.1233, 0.1626], ["B", 0.8343, 0.7087, 0.5934], ["O", 0.8286, 0.8839, 0.4309], ["B", 0.8082, 0.7672, 0.409], ["O", 0.3597, 0.2941, 0.7612], ["B", 0.726, 0.8122, 0.2265], ["B", 0.9152, 0.9284, 0.8618], ["O", 0.7063, 0.4214, 0.5845], ["O", 0.4449, 0.0091, 0.4455], ["O", 0.7121, 0.2679, 0.4496], ["O", 0.2779, 0.4585, 0.4916], ["O", 0.5296, 0.6395, 0.1781], ["O", 0.8517, 0.6759, 0.0659], ["O", 0.5881, 0.2986, 0.3034], ["B", 0.0424, 0.9245, 0.0034], ["B", 0.6708, 0.3325, 0.3677], ["O", 0.3874, 0.5021, 0.125], ["O", 0.6694, 0.9977, 0.4319], ["B", 0.7004, 0.0657, 0.6691], ["Ca", 0.5348, 0.2403, 0.7908], ["O", 0.7504, 0.1266, 0.0155], ["O", 0.7971, 0.0373, 0.6606], ["O", 0.1777, 0.5154, 0.9019], ["Ca", 0.3861, 0.8632, 0.9601], ["Ca", 0.3898, 0.4301, 0.6371], ["O", 0.822, 0.8909, 0.9048], ["B", 0.1536, 0.757, 0.0283], ["B", 0.121, 0.0646, 0.5312], ["B", 0.7728, 0.9808, 0.4069], ["O", 0.0844, 0.6585, 0.4659], ["O", 0.4132, 0.3442, 0.241], ["O", 0.2621, 0.9981, 0.931], ["O", 0.4165, 0.1106, 0.8923], ["Ca", 0.9761, 0.7811, 0.2056], ["O", 0.8559, 0.5216, 0.848], ["O", 0.5649, 0.4542, 0.1915], ["B", 0.7595, 0.3755, 0.492], ["B", 0.1671, 0.3206, 0.2236], ["O", 0.729, 0.7493, 0.3206], ["B", 0.9382, 0.2836, 0.5217], ["B", 0.9978, 0.2192, 0.2198], ["O", 0.5493, 0.7317, 0.0106], ["O", 0.1849, 0.2797, 0.6864], ["O", 0.2452, 0.1404, 0.8063], ["Ca", 0.93, 0.9353, 0.5917], ["O", 0.6059, 0.8124, 0.6564], ["O", 0.5247, 0.6853, 0.4445], ["O", 0.9434, 0.7371, 0.5702], ["O", 0.0366, 0.302, 0.5752], ["O", 0.1962, 0.2681, 0.3181], ["O", 0.8751, 0.3715, 0.5058], ["O", 0.3573, 0.8166, 0.5709], ["O", 0.1098, 0.9568, 0.5307], ["O", 0.4741, 0.5902, 0.6078], ["B", 0.9847, 0.7008, 0.4687], ["B", 0.3428, 0.4856, 0.4085], ["B", 0.3095, 0.0817, 0.8826], ["O", 0.4547, 0.5087, 0.4312], ["B", 0.3401, 0.4319, 0.212], ["O", 0.2344, 0.5263, 0.706], ["O", 0.4719, 0.8597, 0.8019], ["O", 0.5658, 0.1766, 0.9726], ["O", 0.6422, 0.6308, 0.8732], ["O", 0.5426, 0.3081, 0.5977], ["O", 0.3255, 0.1361, 0.3689], ["O", 0.7188, 0.4321, 0.3856], ["B", 0.5001, 0.5297, 0.1234], ["B", 0.0682, 0.0363, 0.1713], ["O", 0.9135, 0.1792, 0.49], ["Ca", 0.6982, 0.4381, 0.9131], ["B", 0.5195, 0.3658, 0.2415], ["Ca", 0.5629, 0.1526, 0.4848], ["B", 0.8222, 0.5774, 0.0746], ["B", 0.6838, 0.1887, 0.96], ["Ca", 0.7141, 0.9594, 0.0444], ["Ca", 0.5461, 0.859, 0.484], ["O", 0.9294, 0.2271, 0.3065], ["O", 0.9949, 0.5011, 0.7002]]}, "structure_after_r2scan": {"lattice_angstrom": [[12.123, -0.037, 0.048], [-0.037, 12.026, 0.063], [0.048, 0.063, 12.595]], "sites_fractional": [["Ca", 0.2111, 0.7976, 0.4512], ["O", 0.3092, 0.5018, 0.3109], ["Ca", 0.6314, 0.612, 0.689], ["O", 0.7131, 0.2586, 0.8607], ["B", 0.2934, 0.8341, 0.6603], ["Ca", 0.1139, 0.4919, 0.5641], ["Ca", 0.621, 0.593, 0.3374], ["B", 0.5798, 0.6328, 0.9665], ["B", 0.3531, 0.0314, 0.3738], ["O", 0.2559, 0.7363, 0.0065], ["O", 0.7605, 0.7189, 0.5095], ["O", 0.5493, 0.5375, 0.0201], ["B", 0.6189, 0.3808, 0.6353], ["B", 0.228, 0.1835, 0.3709], ["O", 0.0902, 0.6823, 0.0936], ["B", 0.1075, 0.2229, 0.6316], ["O", 0.5274, 0.9903, 0.0149], ["Ca", 0.2219, 0.5513, 0.0613], ["O", 0.2191, 0.8406, 0.7292], ["B", 0.5208, 0.8363, 0.7408], ["O", 0.8001, 0.6921, 0.6944], ["O", 0.6347, 0.8178, 0.1702], ["O", 0.8294, 0.07, 0.3546], ["B", 0.2044, 0.5128, 0.8008], ["O", 0.0947, 0.1076, 0.6267], ["O", 0.588, 0.0783, 0.6561], ["B", 0.8884, 0.1604, 0.3779], ["O", 0.1788, 0.1446, 0.464], ["O", 0.1313, 0.8394, 0.2955], ["O", 0.2874, 0.9417, 0.3398], ["O", 0.2361, 0.3923, 0.1737], ["B", 0.2724, 0.2315, 0.7551], ["B", 0.576, 0.7332, 0.1256], ["O", 0.0653, 0.2995, 0.1789], ["O", 0.8188, 0.8738, 0.1944], ["O", 0.7892, 0.4636, 0.0639], ["B", 0.5094, 0.0862, 0.9657], ["B", 0.4779, 0.6062, 0.5003], ["O", 0.0853, 0.8308, 0.9653], ["O", 0.9157, 0.7184, 0.3876], ["O", 0.9819, 0.9927, 0.9429], ["O", 0.1386, 0.0339, 0.249], ["B", 0.9245, 0.5105, 0.7718], ["O", 0.9537, 0.9232, 0.7699], ["Ca", 0.1286, 0.974, 0.8121], ["Ca", 0.8143, 0.7145, 0.8717], ["O", 0.0458, 0.9369, 0.1158], ["O", 0.5953, 0.4245, 0.7338], ["B", 0.1832, 0.9366, 0.2907], ["O", 0.9893, 0.1196, 0.1613], ["B", 0.8311, 0.7153, 0.5959], ["O", 0.8334, 0.892, 0.4337], ["B", 0.8087, 0.7738, 0.4144], ["O", 0.3653, 0.288, 0.7596], ["B", 0.7335, 0.8175, 0.2318], ["B", 0.9088, 0.9372, 0.8668], ["O", 0.7128, 0.4227, 0.5834], ["O", 0.4383, 0.0159, 0.4365], ["O", 0.7205, 0.2696, 0.4498], ["O", 0.2792, 0.454, 0.4936], ["O", 0.5356, 0.6459, 0.1814], ["O", 0.8361, 0.6675, 0.0632], ["O", 0.5921, 0.3005, 0.3115], ["B", 0.0359, 0.9213, 0.0085], ["B", 0.6778, 0.3367, 0.3713], ["O", 0.3905, 0.5084, 0.1345], ["O", 0.6652, 0.9977, 0.4357], ["B", 0.6895, 0.0523, 0.652], ["Ca", 0.5408, 0.2273, 0.7787], ["O", 0.7626, 0.1316, 0.0063], ["O", 0.7895, 0.0322, 0.644], ["O", 0.1784, 0.5022, 0.8965], ["Ca", 0.3905, 0.861, 0.9756], ["Ca", 0.392, 0.426, 0.6359], ["O", 0.8147, 0.894, 0.9071], ["B", 0.1472, 0.749, 0.0254], ["B", 0.1329, 0.063, 0.5275], ["B", 0.7707, 0.9861, 0.4095], ["O", 0.085, 0.6579, 0.4707], ["O", 0.4152, 0.3469, 0.2495], ["O", 0.2636, 0.9946, 0.9406], ["O", 0.421, 0.1073, 0.8935], ["Ca", 0.9796, 0.7679, 0.2104], ["O", 0.8528, 0.5228, 0.8444], ["O", 0.5707, 0.4577, 0.1984], ["B", 0.7669, 0.3794, 0.4918], ["B", 0.1653, 0.322, 0.2251], ["O", 0.7298, 0.7571, 0.3265], ["B", 0.9452, 0.2823, 0.5197], ["B", 0.9929, 0.219, 0.2148], ["O", 0.5609, 0.7374, 0.0158], ["O", 0.1886, 0.2712, 0.688], ["O", 0.2473, 0.1336, 0.8109], ["Ca", 0.9406, 0.9423, 0.5947], ["O", 0.5922, 0.8132, 0.6714], ["O", 0.5145, 0.6958, 0.445], ["O", 0.9432, 0.7406, 0.5726], ["O", 0.0393, 0.2972, 0.5807], ["O", 0.184, 0.2741, 0.3232], ["O", 0.8844, 0.3747, 0.5037], ["O", 0.3528, 0.8276, 0.5775], ["O", 0.116, 0.9555, 0.5112], ["O", 0.4716, 0.5935, 0.6058], ["B", 0.9846, 0.7028, 0.4737], ["B", 0.3441, 0.4849, 0.4119], ["B", 0.3126, 0.0772, 0.8877], ["O", 0.4578, 0.51, 0.4339], ["B", 0.3414, 0.437, 0.22], ["O", 0.2366, 0.522, 0.7054], ["O", 0.4464, 0.8552, 0.807], ["O", 0.5754, 0.1793, 0.961], ["O", 0.6368, 0.6299, 0.8747], ["O", 0.5477, 0.3046, 0.5942], ["O", 0.3241, 0.1373, 0.3384], ["O", 0.7243, 0.4394, 0.3887], ["B", 0.5052, 0.5337, 0.1309], ["B", 0.0562, 0.0327, 0.1749], ["O", 0.9234, 0.1783, 0.4813], ["Ca", 0.695, 0.432, 0.9056], ["B", 0.5233, 0.3684, 0.2492], ["Ca", 0.562, 0.1571, 0.473], ["B", 0.8168, 0.5635, 0.067], ["B", 0.6964, 0.188, 0.9449], ["Ca", 0.7229, 0.9648, 0.0518], ["Ca", 0.5376, 0.8683, 0.5], ["O", 0.9287, 0.2349, 0.3023], ["O", 0.9976, 0.5028, 0.7027]]}, "run_times": ["r²SCAN and HSE06 on the channel's crystal in our DFT code (8 atoms): 8 s on 16 vCPUs (Intel Xeon).", "melt, quench and vibrations of the glass with PET-MAD, 6 runs (127 atoms): 3,410 to 4,682 s each on 4 vCPUs (AMD EPYC).", "r²SCAN relaxation of the glass in our DFT code, 6 runs (127 atoms): 253 to 1,077 s each on 16 vCPUs (AMD EPYC, Intel Xeon).", "levels of the glass in our DFT code, once with HSE06 and twice with dielectric-dependent PBE0, 6 runs (127 atoms): 277 to 637 s each on 16 vCPUs (AMD EPYC, Intel Xeon).", "melt and quench of the insulator on the channel with PET-MAD, 10 runs (295 atoms): 788 to 1,996 s each on 16 vCPUs (AMD EPYC, Intel Xeon).", "r²SCAN relaxation of the stack in our DFT code, 10 runs (391 atoms): 202 to 588 s each on 16 vCPUs (AMD EPYC, Intel Xeon)."]}